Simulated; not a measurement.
{"material": "amorphous B₀.₈Mg₀.₂O₁.₂N₀.₁₃ on GaN", "family": "amorphous insulators on GaN and silicon carbide", "design": {"channel": "GaN", "host": "B", "guest": "Mg", "share": 0.2, "nitrogen": 0.1}, "what": "one cell of amorphous B₀.₈Mg₀.₂O₁.₂N₀.₁₃", "formula": "Mg12B48N8O72", "method": "Quenched from the melt with the learned potential PET-MAD, which also gave the vibrations, and relaxed with its cell in r²SCAN (our DFT code). The gap with vibrations is from one snapshot, so its difference from the gap at rest is noisy. A gap is at Γ. It passes over one filled level for every 20 anions, and up to as many empty ones that are spread over fewer than ten atoms. The optical permittivity is from r²SCAN in VASP.", "check_against_measurements": {"summary": "Barriers for holes were compared with 18 photoemission values from three groups, mostly of simple oxides on GaN. A change of insulator within one group's values was 0.63 eV off, against 1.03 eV for predicting no change, but among the metal oxides alone it was hardly better than predicting no change. Barriers for electrons failed the same check (1.6 eV off, no better than no change), and oxynitrides, the interface's own dipole and the other properties are unchecked.", "properties": {"barrier for holes": {"bar": "missed, with an error in a change of 0.63 eV, where 0.5 was allowed and predicting no change gives 1.03", "least_change_taken_as_resolved": "0.65 eV"}}, "failed": {"barrier for electrons": "an error in a change of 1.63 eV, against a bar of 0.50 and 1.60 for predicting no change"}}, "known_limit": "Against 12 measured cases on GaN and SiC, ten of this method's conduction edges were within about 0.8 eV, as often high as low. MgO's was about 3 eV too low, and that of an oxide of Al and Ti 1.5 eV too high. So a change in the barrier for electrons between insulators was no better than predicting none.", "caveats": ["By our own rule, a cell is partly crystallised if its cations' strongest Bragg peak is over half a perfect crystal's. Glassy ones have 0.15 to 0.4 of it, and some lie between.", "The hybrid's gaps of these glasses can miss those of real films by about 2 eV either way. Silica's is 9.9 eV against a measured 8.9 (Afanas'ev and Stesmans, 2000), and MgO's barriers on GaN are 2.3 eV for holes and 0.1 for electrons, against a measured 1.2 and 2.8 (Supardan and colleagues, 2019)."], "quench_ps": 14.4, "partly_crystallised": false, "density_g_cm3": 1.992, "optical_permittivity_zz": 2.249, "gap_ev": {"r2scan": 5.149, "hse06": 6.135, "dielectric_dependent_pbe0": 8.537, "dielectric_dependent_pbe0_with_vibrations": 8.591}, "cations": {"B": {"anions_around": 3.021, "median_bond_angstrom": 1.383}, "Mg": {"anions_around": 4.75, "median_bond_angstrom": 2.038}}, "largest_force_left_ev_angstrom": 0.045, "structure_from_learned_potential": {"lattice_angstrom": [[12.079, 0.0, 0.0], [0.0, 12.079, 0.0], [0.0, 0.0, 12.079]], "sites_fractional": [["B", 0.0405, 0.1375, 0.0562], ["B", 0.5892, 0.6908, 0.6982], ["O", 0.6973, 0.9902, 0.9951], ["O", 0.4011, 0.1308, 0.3619], ["B", 0.3826, 0.394, 0.1481], ["B", 0.263, 0.1939, 0.8654], ["B", 0.425, 0.5828, 0.1487], ["B", 0.881, 0.0298, 0.4712], ["O", 0.134, 0.3599, 0.1052], ["O", 0.3623, 0.4987, 0.1076], ["O", 0.3343, 0.6207, 0.8374], ["B", 0.6923, 0.712, 0.5174], ["O", 0.7758, 0.6369, 0.5145], ["O", 0.6688, 0.498, 0.3288], ["O", 0.1171, 0.123, 0.1379], ["O", 0.1506, 0.0916, 0.3337], ["O", 0.6473, 0.5117, 0.1287], ["Mg", 0.282, 0.0252, 0.3845], ["Mg", 0.6551, 0.9591, 0.5182], ["O", 0.5747, 0.1715, 0.3004], ["B", 0.7798, 0.8558, 0.3841], ["O", 0.4206, 0.7175, 0.349], ["B", 0.7113, 0.6035, 0.0886], ["O", 0.6, 0.8457, 0.9004], ["Mg", 0.7933, 0.5922, 0.8356], ["N", 0.2994, 0.0069, 0.7487], ["O", 0.7766, 0.483, 0.6404], ["Mg", 0.2217, 0.8304, 0.6178], ["O", 0.1884, 0.2802, 0.864], ["B", 0.4337, 0.6046, 0.3439], ["B", 0.7961, 0.7663, 0.186], ["O", 0.2369, 0.0942, 0.9179], ["O", 0.3566, 0.1994, 0.8047], ["B", 0.298, 0.7174, 0.0836], ["O", 0.5029, 0.9853, 0.0028], ["Mg", 0.612, 0.3457, 0.0507], ["B", 0.0535, 0.6608, 0.7801], ["O", 0.9884, 0.1952, 0.278], ["B", 0.2397, 0.6389, 0.8908], ["B", 0.8675, 0.4155, 0.98], ["O", 0.726, 0.6796, 0.1761], ["B", 0.3257, 0.7586, 0.3935], ["B", 0.1421, 0.8285, 0.1052], ["O", 0.7494, 0.6105, 0.9879], ["B", 0.1925, 0.4162, 0.5498], ["B", 0.7875, 0.3488, 0.1767], ["B", 0.1843, 0.3658, 0.2096], ["O", 0.0781, 0.3843, 0.5433], ["O", 0.8975, 0.0032, 0.7649], ["O", 0.1523, 0.9212, 0.0409], ["O", 0.623, 0.1408, 0.644], ["O", 0.1344, 0.3916, 0.3013], ["O", 0.498, 0.6521, 0.7457], ["B", 0.0811, 0.1383, 0.2657], ["O", 0.3877, 0.1143, 0.628], ["O", 0.1356, 0.6076, 0.845], ["O", 0.0676, 0.3731, 0.7432], ["B", 0.5526, 0.3634, 0.8074], ["O", 0.0409, 0.7803, 0.12], ["B", 0.2831, 0.5862, 0.4731], ["B", 0.8065, 0.37, 0.6531], ["B", 0.5084, 0.0963, 0.3686], ["B", 0.6838, 0.8135, 0.8328], ["B", 0.8594, 0.2379, 0.0333], ["O", 0.8496, 0.4405, 0.8745], ["O", 0.4801, 0.3439, 0.1437], ["O", 0.9796, 0.4375, 0.0154], ["O", 0.6812, 0.7156, 0.7687], ["O", 0.2342, 0.6828, 0.9945], ["O", 0.6946, 0.8011, 0.447], ["O", 0.9372, 0.1002, 0.5225], ["O", 0.7824, 0.8689, 0.8341], ["O", 0.1265, 0.9471, 0.8495], ["B", 0.2192, 0.0096, 0.8335], ["B", 0.7875, 0.5267, 0.535], ["O", 0.9115, 0.3397, 0.6305], ["N", 0.8005, 0.3446, 0.0525], ["N", 0.8436, 0.4079, 0.259], ["Mg", 0.2611, 0.053, 0.0826], ["O", 0.9525, 0.618, 0.7933], ["B", 0.0152, 0.8255, 0.6651], ["O", 0.9028, 0.8199, 0.6854], ["O", 0.7014, 0.0867, 0.1723], ["O", 0.5948, 0.1611, 0.025], ["O", 0.3125, 0.9734, 0.2095], ["N", 0.2416, 0.7879, 0.1595], ["O", 0.2759, 0.9695, 0.5426], ["O", 0.2991, 0.3368, 0.203], ["O", 0.695, 0.2827, 0.2031], ["O", 0.2693, 0.3518, 0.5883], ["O", 0.8026, 0.144, 0.0071], ["O", 0.7374, 0.2886, 0.68], ["B", 0.1179, 0.2696, 0.7729], ["O", 0.0973, 0.1782, 0.7186], ["B", 0.8602, 0.8995, 0.7536], ["N", 0.5388, 0.3188, 0.7068], ["B", 0.3125, 0.026, 0.6289], ["B", 0.3965, 0.0925, 0.7538], ["Mg", 0.9862, 0.3422, 0.3348], ["O", 0.0693, 0.9064, 0.6149], ["O", 0.8153, 0.8182, 0.2847], ["O", 0.0843, 0.74, 0.705], ["O", 0.3363, 0.7519, 0.6884], ["B", 0.6618, 0.1753, 0.2293], ["O", 0.5694, 0.3987, 0.9028], ["O", 0.9729, 0.8757, 0.9616], ["O", 0.6031, 0.7012, 0.5866], ["O", 0.8482, 0.8059, 0.0923], ["O", 0.5044, 0.0629, 0.7838], ["Mg", 0.3857, 0.2759, 0.6501], ["B", 0.0333, 0.3452, 0.0624], ["O", 0.8169, 0.4582, 0.4499], ["B", 0.7757, 0.4557, 0.3406], ["O", 0.3713, 0.5409, 0.4147], ["B", 0.4975, 0.0962, 0.0354], ["O", 0.6259, 0.9493, 0.6737], ["B", 0.5833, 0.0468, 0.7022], ["B", 0.2873, 0.8717, 0.2348], ["B", 0.5992, 0.9403, 0.9646], ["O", 0.5491, 0.012, 0.4217], ["O", 0.4043, 0.136, 0.0802], ["N", 0.9778, 0.2404, 0.0443], ["B", 0.9534, 0.819, 0.0588], ["B", 0.0706, 0.9504, 0.9561], ["Mg", 0.0162, 0.4809, 0.858], ["N", 0.4951, 0.564, 0.2485], ["B", 0.3856, 0.68, 0.7515], ["N", 0.8109, 0.9547, 0.4357], ["B", 0.6055, 0.5237, 0.2384], ["Mg", 0.4189, 0.2142, 0.2255], ["Mg", 0.0133, 0.0575, 0.6589], ["O", 0.0168, 0.058, 0.9786], ["B", 0.019, 0.3653, 0.6353], ["B", 0.6309, 0.2492, 0.6755], ["O", 0.4051, 0.6854, 0.107], ["Mg", 0.8547, 0.0031, 0.9274], ["B", 0.6962, 0.0974, 0.0536], ["O", 0.2834, 0.853, 0.3511], ["O", 0.2667, 0.7017, 0.4721], ["O", 0.205, 0.5275, 0.5235]]}, "structure_after_r2scan": {"lattice_angstrom": [[12.005, 0.059, -0.033], [0.059, 12.995, 0.055], [-0.033, 0.055, 11.087]], "sites_fractional": [["B", 0.0306, 0.1328, 0.0632], ["B", 0.5732, 0.7154, 0.7048], ["O", 0.6984, 0.9976, 0.0074], ["O", 0.4447, 0.1953, 0.3936], ["B", 0.3907, 0.4071, 0.1344], ["B", 0.2696, 0.1857, 0.8857], ["B", 0.4278, 0.5795, 0.1467], ["B", 0.8699, 0.0003, 0.4468], ["O", 0.1363, 0.336, 0.1014], ["O", 0.3889, 0.502, 0.0767], ["O", 0.2958, 0.6778, 0.8135], ["B", 0.674, 0.708, 0.5136], ["O", 0.7613, 0.6407, 0.5189], ["O", 0.6718, 0.484, 0.3357], ["O", 0.1057, 0.1177, 0.1533], ["O", 0.2435, 0.1594, 0.2856], ["O", 0.6458, 0.5011, 0.1207], ["Mg", 0.3377, 0.0604, 0.3905], ["Mg", 0.6293, 0.9468, 0.4872], ["O", 0.6394, 0.1669, 0.3691], ["B", 0.7691, 0.8371, 0.372], ["O", 0.4197, 0.6879, 0.3775], ["B", 0.7069, 0.5858, 0.0745], ["O", 0.5995, 0.8603, 0.9141], ["Mg", 0.7923, 0.5756, 0.8062], ["N", 0.3093, 0.0233, 0.7647], ["O", 0.76, 0.4869, 0.6418], ["Mg", 0.2295, 0.8686, 0.5727], ["O", 0.1911, 0.261, 0.8614], ["B", 0.4361, 0.584, 0.3607], ["B", 0.7987, 0.7379, 0.171], ["O", 0.2344, 0.0948, 0.9454], ["O", 0.3746, 0.1928, 0.8465], ["B", 0.2859, 0.7156, 0.1071], ["O", 0.5038, 0.9897, 0.0273], ["Mg", 0.6054, 0.3223, 0.0399], ["B", 0.0443, 0.6523, 0.7679], ["O", 0.0552, 0.2322, 0.3134], ["B", 0.2184, 0.6571, 0.8933], ["B", 0.8668, 0.4007, 0.9671], ["O", 0.7297, 0.6564, 0.1682], ["B", 0.3198, 0.7183, 0.4231], ["B", 0.1391, 0.8363, 0.1262], ["O", 0.7369, 0.5956, 0.9625], ["B", 0.1919, 0.3836, 0.5292], ["B", 0.7869, 0.3404, 0.175], ["B", 0.1811, 0.3943, 0.1967], ["O", 0.0726, 0.3646, 0.522], ["O", 0.9003, 0.9986, 0.7502], ["O", 0.1454, 0.9297, 0.0689], ["O", 0.6393, 0.1464, 0.6405], ["O", 0.125, 0.4451, 0.2769], ["O", 0.4798, 0.7017, 0.7667], ["B", 0.1318, 0.1773, 0.2618], ["O", 0.3906, 0.1284, 0.6361], ["O", 0.1198, 0.6059, 0.8534], ["O", 0.0688, 0.3557, 0.7386], ["B", 0.5347, 0.3475, 0.7795], ["O", 0.0401, 0.7853, 0.1313], ["B", 0.279, 0.5493, 0.4852], ["B", 0.7975, 0.3809, 0.654], ["B", 0.5344, 0.1271, 0.3911], ["B", 0.6803, 0.8295, 0.8356], ["B", 0.8543, 0.2324, 0.0246], ["O", 0.8513, 0.4355, 0.856], ["O", 0.4736, 0.3386, 0.1388], ["O", 0.9796, 0.4145, 0.0088], ["O", 0.6718, 0.7429, 0.7636], ["O", 0.2203, 0.6825, 0.0121], ["O", 0.6772, 0.7917, 0.4369], ["O", 0.9407, 0.0609, 0.4869], ["O", 0.7765, 0.8845, 0.8292], ["O", 0.1332, 0.9571, 0.8592], ["B", 0.2247, 0.0183, 0.8523], ["B", 0.7848, 0.5388, 0.534], ["O", 0.9037, 0.3622, 0.6216], ["N", 0.7959, 0.3333, 0.0392], ["N", 0.8473, 0.3984, 0.2571], ["Mg", 0.2592, 0.05, 0.1279], ["O", 0.9496, 0.5993, 0.7579], ["B", 0.0181, 0.8213, 0.6621], ["O", 0.9038, 0.822, 0.6817], ["O", 0.7148, 0.0948, 0.1912], ["O", 0.5909, 0.1553, 0.0387], ["O", 0.2968, 0.9576, 0.2664], ["N", 0.2387, 0.7926, 0.183], ["O", 0.2645, 0.0126, 0.5387], ["O", 0.298, 0.378, 0.2014], ["O", 0.6991, 0.2766, 0.2114], ["O", 0.2653, 0.3108, 0.5278], ["O", 0.7966, 0.1453, 0.0004], ["O", 0.7351, 0.2987, 0.6766], ["B", 0.115, 0.2537, 0.7681], ["O", 0.0828, 0.1727, 0.7087], ["B", 0.8602, 0.9029, 0.7439], ["N", 0.532, 0.3096, 0.6678], ["B", 0.3123, 0.0501, 0.6385], ["B", 0.4083, 0.1058, 0.773], ["Mg", 0.0018, 0.3681, 0.3452], ["O", 0.0731, 0.8974, 0.6077], ["O", 0.8159, 0.7922, 0.2752], ["O", 0.078, 0.7375, 0.7076], ["O", 0.3411, 0.7874, 0.6468], ["B", 0.687, 0.1775, 0.2587], ["O", 0.5523, 0.3767, 0.8849], ["O", 0.9728, 0.8835, 0.9644], ["O", 0.5816, 0.6962, 0.5837], ["O", 0.8522, 0.7718, 0.0687], ["O", 0.5199, 0.0744, 0.7917], ["Mg", 0.4097, 0.2607, 0.5543], ["B", 0.0322, 0.3272, 0.0582], ["O", 0.8382, 0.4869, 0.4451], ["B", 0.7846, 0.4553, 0.3394], ["O", 0.3766, 0.5158, 0.4304], ["B", 0.4972, 0.0927, 0.0619], ["O", 0.6176, 0.9657, 0.6545], ["B", 0.59, 0.0584, 0.695], ["B", 0.2801, 0.858, 0.281], ["B", 0.5994, 0.9495, 0.9798], ["O", 0.5117, 0.0266, 0.4072], ["O", 0.407, 0.1251, 0.1213], ["N", 0.9731, 0.231, 0.0437], ["B", 0.9544, 0.8138, 0.0557], ["B", 0.0682, 0.9558, 0.969], ["Mg", 0.0187, 0.4761, 0.8442], ["N", 0.497, 0.5531, 0.2541], ["B", 0.3698, 0.7267, 0.7368], ["N", 0.7898, 0.9362, 0.4152], ["B", 0.6058, 0.5107, 0.2392], ["Mg", 0.3776, 0.2402, 0.2356], ["Mg", 0.0213, 0.0467, 0.6424], ["O", 0.0064, 0.0543, 0.9871], ["B", 0.0141, 0.3577, 0.6256], ["B", 0.6339, 0.2496, 0.6602], ["O", 0.3907, 0.6776, 0.1309], ["Mg", 0.8514, 0.0083, 0.9229], ["B", 0.6969, 0.1003, 0.0625], ["O", 0.2837, 0.8181, 0.401], ["O", 0.2487, 0.6516, 0.4761], ["O", 0.2089, 0.4881, 0.5454]]}, "run_times": ["r²SCAN and HSE06 on the channel's crystal in our DFT code (4 atoms): 11 s on 16 vCPUs (Intel Xeon).", "melt, quench and vibrations of the glass with PET-MAD, 6 runs (140 atoms): 2,508 to 3,139 s each on 4 vCPUs (AMD EPYC).", "r²SCAN relaxation of the glass in our DFT code, 6 runs (140 atoms): 161 to 711 s each on 16 vCPUs (AMD EPYC, Intel Xeon).", "levels of the glass in our DFT code, once with HSE06 and twice with dielectric-dependent PBE0, 6 runs (140 atoms): 285 to 620 s each on 16 vCPUs (AMD EPYC, Intel Xeon).", "melt and quench of the insulator on the channel with PET-MAD, 10 runs (319 atoms): 1,240 to 3,210 s each on 16 vCPUs (AMD EPYC, Intel Xeon).", "r²SCAN relaxation of the stack in our DFT code, 10 runs (409 atoms): 488 to 840 s each on 16 vCPUs (AMD EPYC)."]}